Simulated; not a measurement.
{"formula": "Rb3Ti2Br9", "space_group": "Cmc2_1", "property": "piezoelectric response", "method": {"name": "r²SCAN+U+rVV10 (U = 1.4 eV on Ti), from the Berry phases and stresses of strained cells, the Born charges and the vibrations at Γ, at 0 K", "program": "dft", "known_error": "In our tests of r²SCAN on three crystals like wurtzite, d₃₃ was 2 to 20% from the measured one, and a soft crystal's coefficients, or those whose electrons' and atoms' parts largely cancel, can be much further off; none of those tests was on a magnet."}, "notes": ["The remaining notes are on the crystal's structure and ground state.", "In our tests on five chlorides and bromides, the gap in r²SCAN with a U was up to 1.5 eV too narrow.", "r²SCAN+U+rVV10 can choose the wrong magnetic order, or give one to a crystal that really has none.", "A U can give moments to a compound with one d electron that really has none, as it does the metal SrVO₃, and VO₂, whose ions really pair.", "With a U, an order of the d orbitals can distort a crystal far more than it really does."], "caution": "Some of these results are doubtful; see the notes after them.", "values": {"largest_longitudinal_e_C_per_m2": null, "largest_longitudinal_d_pC_per_N": null, "largest_shear_d_pC_per_N": null, "size_of_hydrostatic_d_pC_per_N": null, "largest_longitudinal_g_mV_m_per_N": null, "largest_thickness_coupling_k2_percent": null, "largest_shear_thickness_coupling_k2_percent": null, "largest_clamped_film_e31f_C_per_m2": null, "largest_harvesting_figure_GPa": null, "e_C_per_m2": null, "d_pC_per_N": null}, "structure": {"cell": {"a": 7.363, "b": 12.902, "c": 18.626}, "sites": [["Rb", "4a", 0, 0.0068, 0], ["Rb", "4a", 0, 0.3241, 0.3219], ["Rb", "4a", 0, 0.338, 0.6792], ["Ti", "4a", 0, 0.3366, 0.094], ["Ti", "4a", 0, 0.3431, 0.9086], ["Br", "4a", 0, 0.1679, 0.1633], ["Br", "4a", 0, 0.1779, 0.836], ["Br", "4a", 0, 0.4992, 0.5047], ["Br", "8b", 0.2412, 0.2579, 0.9995], ["Br", "8b", 0.2465, 0.0869, 0.6641], ["Br", "8b", 0.2477, 0.4268, 0.8377]], "relaxed_in": "r²SCAN+U+rVV10 (U = 1.4 eV on Ti)", "starting_structure": "a calculated one from the Materials Cloud three-dimensional crystals database, as copied in the data set Massive Atomic Diversity"}, "ground_state": {"method": "r²SCAN+U+rVV10", "program": "dft", "energy_above_hull_meV_per_atom": 0, "magnetic_order": "ferromagnetic", "kind_of_order_is_decided_in_this_method": false}, "notes_on_the_results": {"notes": ["Those differ slightly, which adds to the error of any difference between the runs, and can by itself fail a check.", "No reliable coefficients were found. The lowest vibration at Γ has a frequency of 4i cm⁻¹, which is within its error of zero, so the calculation can't tell whether the crystal would distort. That vibration's kinetic energy is 67% Br and 24% Rb.", "The remaining notes are on the crystal's structure and ground state.", "The crystal's relaxation began in space group P6_3/mmc with 28 atoms in the primitive cell, and didn't keep that symmetry.", "The magnetic order is undecided, since the lowest states are too close to rank with confidence.", "The gap depends on the order: in r²SCAN+U+rVV10 and on the same k-points, another state, with opposed spins and no net moment, has a gap that is 0.07 eV wider."]}, "run_times": {"this_property": ["r²SCAN+U+rVV10 finite-difference Γ-point phonons with their ground state (28 atoms, 30 k-points, spin-polarised): 36 min on 16 vCPUs (AMD EPYC).", "r²SCAN+U+rVV10 single point with Berry-phase polarisation, 51 runs (28 atoms, 50 k-points, spin-polarised): 54 s to 2.5 min each on 16 vCPUs (AMD EPYC), summing to 90 min.", "HSE06 single point (28 atoms, 12 k-points, spin-polarised): 26 min on 16 vCPUs (AMD EPYC).", "HSE06 DFPT permittivity and Born charges with their ground state (28 atoms, 12 k-points, spin-polarised): 13 h on 32 vCPUs (AMD EPYC).", "r²SCAN+U+rVV10 finite-difference Γ-point phonons with their ground state (28 atoms, 147 k-points, spin-polarised): 9.1 h on 16 vCPUs (AMD EPYC).", "Together these used 593 vCPU-hours."]}}